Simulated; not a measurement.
{"formula": "NiCu5Al2", "space_group": "Pbam", "property": "Bader charges", "method": {"name": "r²SCAN, with Bader's analysis of the density", "program": "our DFT code", "known_error": "In our tests on over 100 crystals, our DFT code's and VASP's mean charges of an element differed by 0.01 e in the median, and by about 0.3 e at most, in perchlorates, where our DFT code's match a calculation with all the electrons."}, "notes": ["A Bader charge is not an oxidation state: in a salt it's usually smaller, and in an alloy it also counts how the atoms share the space.", "Our own script averages the atoms' charges, and gives any maximum of the density on a bond between two like atoms of a non-metal or metalloid to those atoms.", "Electrons between the atoms, as in an electride, count as an atom's unless the density has a maximum there."], "values": {"mean_charges_e": {"Ni": -0.91, "Cu": -0.5, "Al": 1.7}, "mean_basin_volumes_Å3": {"Ni": 14.5, "Cu": 13.4, "Al": 6.8}}, "structure": {"cell": {"a": 5.122, "b": 10.258, "c": 3.61}, "sites": [["Ni", "2a", 0, 0, 0], ["Cu", "2c", 0, 0.5, 0], ["Cu", "4g", 0.0148, 0.2509, 0], ["Cu", "4h", 0.2386, 0.6278, 0.5], ["Al", "4h", 0.2311, 0.8805, 0.5]], "relaxed_in": "r²SCAN", "starting_structure": "a calculated one from the Alexandria database"}, "ground_state": {"method": "r²SCAN", "program": "our DFT code", "energy_above_hull_meV_per_atom": 37, "magnetic_order": "none"}, "run_times": {"this_property": ["Our DFT code, r²SCAN single point with Bader charges (16 atoms, 448 k-points): 14 s on 16 vCPUs (AMD EPYC)."]}}